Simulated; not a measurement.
{"formula": "TlAgThCl6", "space_group": "P-31c", "property": "orbital make-up of the electronic states", "method": {"name": "r²SCAN+rVV10, with Löwdin's projections of the states", "program": "our DFT code", "known_error": "In our tests on 61 crystals, our DFT code and VASP agreed within 0.05 eV on a centre and 1 point on a share nine times in ten, but another choice of orbitals often changes a share by 10 to 60% of itself, and typically moves a centre by 0.1 eV, or by 0.3 for an early metal's d and 0.7 for a metal's p."}, "notes": ["Our DFT code projects the states on free atoms' orbitals, made orthogonal by Löwdin's method, and our own script averages over energy, so counts and shares are approximate.", "A shell's centre is the mean energy of the middle 80% of its filled states, over all its element's atoms, and its marks are the means around their 10% and 90% points. Its count includes its share of the bonds, so a formally empty shell has one too.", "Energies are from the valence-band top, and states are counted down to −12 eV, or −17 for Tl 6s, Tl 6p, Th 6d and Cl 3p. A shell may have gaps between its marks, so its centre is a mean and needn't be a level. Weight in a distant band can pull a mark far out, and the centre too.", "The shares of the highest filled and the lowest empty state are means over any states that are degenerate with them. Those within 0.3 eV can differ, since a flatter band nearby can outweigh that state.", "In reality the 5f states of Th are much changed by spin–orbit coupling and by correlation, which are left out, so their figures are only a rough guide.", "The rest of the states lies in shells that aren't named, such as most elements' outer s, or in no orbital, as between the atoms. Most metals' empty p shells aren't projected on, so their neighbours' counts and shares take in part of that weight.", "The d shell of Th is wide enough to take in part of the neighbours' states, so its weight in the filled states can be too high.", "The f shell of Th is empty in the free atom, so its count is mixed in from other states, and its weight in the filled states depends much on the projection.", "r²SCAN puts the empty f levels of Th too low, so their share of the lowest empty states can be too high.", "These states are calculated without spin–orbit coupling, which would split Th 5f, Th 6d and Tl 6p.", "The remaining notes are on the crystal's structure and ground state.", "r²SCAN+rVV10 puts Cu's and Ag's filled d levels too high, so such a compound's gap is typically 1 to 2 eV too narrow, and can close.", "With spin–orbit coupling a gap in r²SCAN+rVV10 is usually too narrow, so it needn't be nearer the real one than the gap without."], "values": {"filled_shells": {"Tl 6s": {"electrons_per_atom": 2.0, "centre_eV": -3.25, "lower_mark_eV": -4.8, "upper_mark_eV": -0.8}, "Tl 6p": {"electrons_per_atom": 0.7, "centre_eV": null, "lower_mark_eV": null, "upper_mark_eV": -1.6}, "Ag 4d": {"electrons_per_atom": 9.9, "centre_eV": -1.63, "lower_mark_eV": -3.3, "upper_mark_eV": -0.3}, "Th 6d": {"electrons_per_atom": 2.0, "centre_eV": null, "lower_mark_eV": null, "upper_mark_eV": -2.2}, "Th 5f": {"electrons_per_atom": 0.6, "centre_eV": -2.15, "lower_mark_eV": -3.1, "upper_mark_eV": -1.0}, "Cl 3p": {"electrons_per_atom": 5.4, "centre_eV": -2.58, "lower_mark_eV": -3.7, "upper_mark_eV": -1.2}}, "shares_within_0.3_eV_of_the_valence_band_top_percent": {"Ag 4d": 49, "Cl 3p": 44, "Tl 6s": 3, "Th 5f": 1, "Th 6d": 1, "Tl 6p": 1, "the rest": 1}, "shares_within_0.3_eV_of_the_conduction_band_bottom_percent": {"Th 5f": 93, "Cl 3p": 2, "Tl 6p": 2, "Th 6d": 1, "the rest": 3}, "shares_of_the_highest_filled_state_percent": {"Cl 3p": 49, "Ag 4d": 40, "Tl 6s": 9, "Th 5f": 1, "the rest": 1}, "shares_of_the_lowest_empty_state_percent": {"Th 5f": 95, "Tl 6p": 3, "the rest": 1}}, "structure": {"cell": {"a": 6.956, "c": 13.675}, "sites": [["Tl", "2b", 0, 0, 0], ["Ag", "2c", "1/3", "2/3", 0.25], ["Th", "2d", "2/3", "1/3", 0.25], ["Cl", "12i", 0.0053, 0.368, 0.6346]], "relaxed_in": "r²SCAN+rVV10", "starting_structure": "a calculated one from the Alexandria database"}, "ground_state": {"method": "r²SCAN+rVV10", "program": "our DFT code", "energy_above_hull_meV_per_atom": 72, "magnetic_order": "none"}, "notes_on_the_results": {"notes": ["Part of Tl 6p lies far down, among the s bands, which pull its lower mark down to −14.6 eV, and can pull its centre too, which comes out at −5.14 eV, so neither is given as a value.", "Part of Th 6d lies far down, among the s bands, which pull its lower mark down to −14.8 eV, and can pull its centre too, which comes out at −5.02 eV, so neither is given as a value."]}, "run_times": {"this_property": ["Our DFT code, r²SCAN+rVV10 single point with density of states (18 atoms, 48 k-points, 324-point k-mesh for the density of states): 54 s on 16 vCPUs (Intel Xeon)."]}}